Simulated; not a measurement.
{"formula": "Bi3Mn2O7", "space_group": "Cm", "property": "refractive index and optical absorption", "method": {"name": "r²SCAN+U by independent particles, moved to HSE06's gap, without excitons, local fields, phonons or spin–orbit coupling", "program": "dft", "known_error": "We have no test on magnets, and in our tests on 54 other crystals with direct gaps over 1.2 eV, it missed the refractive index measured below the gap by 3% on average."}, "notes": ["In a magnet one shift for all transitions is crude, and those within an ion's own shell, which colour many such crystals, are missing. If p, d or f levels of Bi form a band edge, spin–orbit coupling mixes them, which can brighten a weak or forbidden transition, though not one that parity forbids, and can shrink the spread between polarisations.", "Spin–orbit coupling, which is left out, narrows the band gap by an estimated 0.08 eV, and may move the onsets by as much.", "The onsets share the error of HSE06's gap. In our tests on 44 magnetic insulators of 3d metals, HSE06 missed the measured gap, mostly an edge of absorption, by 0.7 eV on average, and was usually too wide.", "Coordinates of k are in the reciprocal axes of the conventional cell.", "The remaining notes are on the crystal's structure and ground state.", "In our tests on oxides, the gap in r²SCAN with a U missed measured ones by 0.5 eV on average, and was about as often too wide as too narrow.", "r²SCAN+U can choose the wrong magnetic order, or give one to a crystal that really has none."], "caution": "The crystal's structure or ground state is in some doubt; see the notes after the results.", "structure": {"cell": {"a": 5.565, "b": 21.711, "c": 5.661, "beta": 88.67}, "sites": [["Bi", "2a", 0, 0, 0], ["Bi", "2a", 0.4276, 0, 0.4891], ["Bi", "4b", 0.4421, 0.1817, 0.5949], ["Bi", "4b", 0.4886, 0.3192, 0.0051], ["Mn", "4b", 0.4529, 0.4041, 0.542], ["Mn", "4b", 0.4749, 0.0977, 0.0751], ["O", "2a", 0.3764, 0, 0.1153], ["O", "2a", 1.0434, 0, 0.5953], ["O", "4b", 0.2576, 0.4137, 0.2479], ["O", "4b", 0.1621, 0.3875, 0.7845], ["O", "4b", 0.1707, 0.0948, 0.8973], ["O", "4b", 0.2989, 0.1, 0.3864], ["O", "4b", 0.3755, 0.2058, -0.0231], ["O", "4b", 0.5374, 0.3062, 0.6272]], "relaxed_in": "r²SCAN+U (U = 1.7 eV on Mn)", "starting_structure": "a calculated one from the Materials Project"}, "values": {"refractive_index_at_long_wavelengths": 2.49, "electronic_permittivity": 6.22, "refractive_index_at_589_nm": 2.97, "refractive_index_at_589_nm_by_polarisation": {"nearly perpendicular to the bc plane": 2.76, "along b": 2.49, "at 8° from c": 3.74}, "birefringence_at_long_wavelengths": 0.214, "birefringence_at_589_nm": 1.257, "abbe_number": null, "onset_of_direct_absorption_at_1_per_μm_eV": 1.76, "onset_above_band_gap_eV": 0.19, "onset_of_direct_absorption_at_10_per_μm_eV": 2.01, "direct_absorption_at_589_nm_per_μm": 25, "efficiency_of_an_ideal_solar_cell_0.5_μm_thick_by_direct_absorption_percent": 24.2}, "ground_state": {"method": "r²SCAN+U", "program": "dft", "energy_above_hull_meV_per_atom": 61, "magnetic_order": "antiferromagnetic"}, "notes_on_the_results": {"notes": ["Every transition is moved up by 0.84 eV, which makes the least direct gap 1.73 eV, as in HSE06. The band gap in HSE06 is 1.57 eV, and without phonons nothing is absorbed between the two.", "The transition across r²SCAN+U's least direct gap, at the zone-boundary point k = (0.5, 0.5, 0.5), is weak: its Kane energy 2|p|²/m is 0.04 eV, as a mean over polarisations. No transition at that point up to 3.0 eV higher has a mean Kane energy of 1 eV.", "Some polarisation reaches 1 per μm at 1.73 eV, and at 2.47 eV all of them do, a spread of 0.73 eV. The first polarisation lies at 14° from c and the last along b, 90° apart.", "Up to 9 eV, the mean ε₂, smoothed by 0.1 eV, has peaks of 4.4 at 2.1 eV and 7.6 at 6.5 eV.", "Light of 589 nm lies above the direct gap, so the index there is the real part of a complex one, which we haven't tested and which can change fast with the wavelength. The mean index doesn't rise from 656 nm to 486, where it is 3.01 and 2.46, so it has no Abbe number.", "Sunlight (AM1.5G) offers 26.5 mA/cm² above the band gap of 1.57 eV, of which a film 500 nm thick on a mirror, with no reflection at its front, absorbs 20.8 by direct transitions. With only the radiative loss of a perfect absorber with that gap, a film's efficiency would be 24.2%.", "The remaining notes are on the crystal's structure and ground state.", "The crystal's relaxation moved far from the starting structure."]}, "run_times": {"this_property": ["HSE06 single point with band energies (24 atoms, 36 k-points, bands at 4 k-points, spin-polarised): 3.0 min on 16 vCPUs (Intel Xeon).", "r²SCAN+U single point with independent-particle optics (24 atoms, 135 k-points, 210 bands, k·p interpolation between the k-points, spin-polarised): 7.5 min on 16 vCPUs (Intel Xeon).", "r²SCAN+U single point with independent-particle optics (24 atoms, 135 k-points, 1 k-point for the optics, 52 empty bands, spin-polarised): 3.9 min on 16 vCPUs (Intel Xeon).", "Together these used 3.9 vCPU-hours."]}}